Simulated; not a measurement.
{"formula": "CsSmCdSe3", "space_group": "Cmcm", "property": "relaxed structure and ground state", "method": {"name": "PBE0", "program": "our DFT code", "in_general": "The crystal is relaxed with density functional theory in our DFT code, a plane-wave PAW code, using PBE0, a hybrid functional with a quarter of exact exchange, with spin. DFT starts from a learned potential's guess (PET-MAD or PET-OMat) where that lies near the starting structure, and from the starting structure too where the guess goes far. A few collinear magnetic orders are tried wherever a moment survives, and the relaxation keeps the starting symmetry unless such an order lowers it. All this is at 0 K, for perfectly ordered crystals, without zero-point energy, spin–orbit coupling, a Hubbard U or long-range dispersion forces. Here r²SCAN relaxes each crystal first and searches its magnetic orders. PBE0 then relaxes it again on a coarser k-mesh, and its energy is corrected to the usual mesh by the change that r²SCAN shows between the two. In HSE06, where we tested it, that leaves an error of about 2 meV per atom in an insulator, and up to 20 in a metal. Where both functionals give a crystal no moments and a gap of over 0.15 eV, and r²SCAN shows that the coarser mesh displaces its structure, that is corrected in the same way.", "caveats": ["Holding 4f in the core can leave false steps in formation energy against La and Lu, which keep it in the valence. We haven't measured them in PBE0. A frozen 4f shell overstates the lanthanides' contraction. In our r²SCAN tests against measured cells, insulators' volumes were typically 2% too large with Pr or Nd and 1 to 2% too small with Dy to Tm, against 0.5% too large with Y, La or Lu.", "Our PAW files hold the 4f electrons of Sm in the core, as those of a trivalent ion, so its 4f moments and levels are left out unless a method treats that shell by name."]}, "notes": ["Sm is calculated as trivalent, with its 4f electrons held in the core, so their moment and levels are left out. Its PAW file is pslibrary's, regenerated by Quantum ESPRESSO 7.5's atomic code with an added f projector that was set by agreement with VASP.", "Holding 4f in the core can leave false steps in formation energy against La and Lu, which keep it in the valence. We haven't measured them in PBE0. A frozen 4f shell overstates the lanthanides' contraction. In our r²SCAN tests against measured cells, insulators' volumes were typically 2% too large with Pr or Nd and 1 to 2% too small with Dy to Tm, against 0.5% too large with Y, La or Lu."], "structure": {"cell": {"a": 4.343, "b": 16.208, "c": 11.312}, "sites": [["Cs", "4c", 0, 0.2562, 0.25], ["Sm", "4a", 0, 0, 0], ["Cd", "4c", 0, 0.5385, 0.25], ["Se", "4c", 0, 0.9399, 0.25], ["Se", "8f", 0, 0.3817, 0.5502]], "relaxed_in": "PBE0", "starting_structure": "a measured one from the Crystallography Open Database", "before_relaxation": {"space_group": "Cmcm", "cell": {"a": 4.3, "b": 15.779, "c": 11.201}, "sites": [["Cs", "4c", 0, 0.2575, 0.25], ["Sm", "4a", 0, 0, 0], ["Cd", "4c", 0, 0.5407, 0.25], ["Se", "4c", 0, 0.9397, 0.25], ["Se", "8f", 0, 0.3783, 0.5488]]}}, "values": {"volume_Å3_per_atom": 33.18, "density_g_per_cm3": 5.28, "band_gap_eV": 3.66, "least_direct_gap_eV": 3.66, "magnetic_order_without_4f_moments": "none"}, "measured": ["Measured at 153 K: a = 4.300 Å, b = 15.779 Å and c = 11.201 Å (Mitchell et al., Inorganic Chemistry, 2003; COD 4313791). The relaxed volume is 4.8% larger. In the measured cell, the relaxed fractional coordinates put every atom within 0.06 Å of its measured place."], "notes_on_the_results": {"notes": ["Relaxed CsSmCdSe₃: space group Cmcm, 12 atoms in the primitive cell, 33.18 Å³ per atom, 5.28 g/cm³", "Neighbours: Cs has 8 Se (2 at 3.68, 4 at 3.85 and 2 at 3.96 Å). Sm has 6 Se (4 at 2.95 and 2 at 2.99 Å) [SmSe₆ octahedron, angles 85 to 95°]. Cd has 4 Se (2 at 2.60 and 2 at 2.70 Å) [CdSe₄ tetrahedron, angles 107 to 120°]. Se1 has 2 Cd at 2.70 Å (107° apart), 2 Sm at 2.99 Å and 2 Cs at 3.68 Å. Se2 has 1 Cd at 2.60 Å, 2 Sm at 2.95 Å and 3 Cs (2 at 3.85 and 1 at 3.96 Å). The shortest Sm–Cd distance is 3.62 Å.", "Formation energy: −1.582 eV per atom, from bcc Cs (space group Im-3m), rhombohedral Sm (space group R-3m), hcp Cd (space group P6_3/mmc) and trigonal Se (space group P3_121).", "Magnetism: no moments. Sm's 4f moment is left out, since its 4f electrons are held in the core.", "r²SCAN had relaxed the crystal to 32.94 Å³ per atom.", "Band gap (PBE0): 3.66 eV, direct, at Γ. On this structure r²SCAN's gap is 2.59 eV, and direct."]}, "run_times": {"this_calculation": ["Our DFT code, r²SCAN single point, 4 runs (12 atoms): from 13 s (24 k-points, spin-polarised) to 33 s (120 k-points) on 4 vCPUs, summing to 78 s.", "Our DFT code, r²SCAN relaxation (12 atoms, 24 k-points, 5 steps): 30 s on 4 vCPUs (Intel Xeon).", "Our DFT code, PBE0 relaxation (12 atoms, 20 k-points, 5 steps): 6.7 min on 16 vCPUs (Intel Xeon).", "Our DFT code, r²SCAN single point with band energies (12 atoms, 24 k-points, bands at 49 k-points): 8 s on 16 vCPUs (AMD EPYC).", "Our DFT code, r²SCAN single point with band energies (12 atoms, 24 k-points, bands at 4 k-points): 18 s on 4 vCPUs (Intel Xeon).", "Our DFT code, PBE0 single point with band energies (12 atoms, 24 k-points, bands at 1 k-point): 2.1 min on 16 vCPUs (AMD EPYC).", "Together these used 2.5 vCPU-hours."]}}